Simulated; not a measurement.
{"formula": "FeCo3Ir4", "space_group": "I4/mmm", "property": "optical response and colour of a metal", "method": {"name": "r²SCAN", "program": "dft", "known_error": "In our tests on 21 metals, its reflectance near 633 nm missed the measured one by 4 percentage points in the median, but by 19 to 28 in copper, TiN and AuAl₂, and in an earlier test by 38 in VN."}, "notes": ["The spectrum is that of independent particles, without local fields or spin–orbit coupling. The free electrons' damping isn't calculated, but taken as 0.1 eV. The transitions between bands are smeared by 0.1 eV, and their lifetimes, which would smooth peaks and dips, are left out.", "A reflectance is a flat surface's at normal incidence, and the colour is that of its mirror reflection in daylight. They and ε are means over polarisations. The film is free-standing and has that mean ε, and the sunlight is AM1.5G. The sphere is far smaller than the wavelength, and a value for a range is a mean over photon energy.", "These are the figures of the magnetic order that is given, and can change much with that order. The plasma energy and colour can be far off if the moments are false.", "The lowest plasmon is taken as the first energy at which ε₁ rises through zero with an ε₂ under 2, or under 5 if that zero is sharp.", "The remaining notes are on the crystal's structure and ground state.", "r²SCAN puts the magnetic metals Cr, Fe and Co too low in energy beside many of their compounds, so one that has been made can seem unstable, most of all where that element is among its competing phases.", "r²SCAN can give a metal moments that are too large, or that the real one lacks, and can choose the wrong order."], "values": {"unscreened_plasma_energy_of_free_electrons_eV": 5.97, "least_unscreened_plasma_energy_over_polarisations_eV": 5.07, "polarisation_of_plasmon_and_onset": "across c", "lowest_plasmon_eV": null, "interband_onset_eV": null, "reflectance_percent": {"450 nm": 73, "550 nm": 75, "633 nm": 74, "650 nm": 75}, "permittivity_at_633_nm": {"ε1": -22, "ε2": 40}, "interband_ε2": {"0.5 eV": 113, "0.75 eV": 88, "1 eV": 64, "1.25 eV": 60, "1.5 eV": 57, "2 eV": 39, "3 eV": 15, "5 eV": 7.3}, "plasmonic_quality_−ε1/ε2_at_633_nm": 0.55, "colour_CIELAB": {"L*": 89, "a*": -1, "b*": 1, "C*": 2}, "sunlight_absorbed_by_an_opaque_piece_percent": 25, "daylight_through_a_10_nm_film_percent": 10, "width_of_hyperbolic_range_eV": 0.0, "absorption_of_a_small_sphere_in_water_um2_per_um3": {"400 to 700 nm": 8.0, "700 to 1350 nm": 2.3}, "mean_interband_ε2_from_800_to_2500_nm": 73}, "structure": {"cell": {"a": 3.805, "c": 14.148}, "sites": [["Fe", "2a", 0, 0, 0], ["Co", "2b", 0, 0, 0.5], ["Co", "4e", 0, 0, 0.2501], ["Ir", "8g", 0, 0.5, 0.1264]], "relaxed_in": "r²SCAN", "starting_structure": "a calculated one from the Alexandria database"}, "ground_state": {"method": "r²SCAN", "program": "dft", "energy_above_hull_meV_per_atom": 74, "magnetic_order": "ferrimagnetic", "kind_of_order_is_decided_in_this_method": false}, "notes_on_the_results": {"notes": ["The free electrons' plasma energy is 5.97 eV (6.4 across c and 5.1 along c). The plasmon is given for light polarised across c, where the crystal conducts best. That polarisation's ε₁ first rises through zero at 9.33 eV, but with an ε₂ of 3.1 that is too damped to count as a plasmon. With such a loss a zero counts only if its width is under a fifth of its energy, and this one's width is 5.82 eV. That polarisation has no plasmon up to 24 eV.", "For light polarised across c, the ε₂ of the transitions between bands is already over 1 at 0.3 eV, the lowest energy that is looked at, so no onset is given.", "The absorption of a small sphere of it in water has no strong, clear peak between 0.5 and 5 eV, but rises to 63 μm² per μm³ by 5 eV. The sphere's plasmon needs ε₁ near −3.5 and a small ε₂."]}, "run_times": {"this_property": ["r²SCAN single point with independent-particle optics (8 atoms, 1,024 k-points, 512-point k-mesh for the optics, 143 bands, k·p interpolation between the k-points, spin-polarised): 3.3 min on 4 vCPUs (AMD EPYC)."]}}